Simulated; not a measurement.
{"film": "amorphous In–Ga oxide (In:Ga = 3:1)", "defect": "one added H", "series": "Added H atoms in amorphous In–Ga oxide (In:Ga = 3:1), from site to site", "method": "Plane-wave PAW DFT in our DFT code, at the one k-point (¼, ¼, ¼) and at the film's own fixed lattice. r²SCAN found the structures, with the middle of a smooth cutoff at 330 eV in the searches and then at 540 eV. HSE06, DD-PBE0 and HISS are single points at those structures, at 510 eV. DD-PBE0 has 1/ε∞ = 0.255 of exact exchange, by the film's calculated ε∞, and HISS is a double range-separated hybrid. An even number of electrons was relaxed without spin, and then tested for a lower magnetic state in r²SCAN, but in the hybrids only at saddles with a narrow gap. \"HSE06, relaxed\" is no single point, but has each structure converged again in HSE06. At each charge DFT relaxed starting structures about the site, and for a full shell that stayed there a learned potential proposed more. The lowest form at the site was taken, which needn't be the lowest in the cell. Where hops were searched, it then settled, step by step, into any lower minimum that it reaches with its electrons kept, either over less than 0.2 eV or, if that minimum is no hop away, by a way no higher than its lowest hop. Values are for the settled form unless they say otherwise. H was searched throughout one sphere, of radius 3.5 Å about an O, so its forms lie at different places. At +1 it's a hydroxyl. At −1 it was searched as H⁻ on metal, and separately as a hydroxyl beside two electrons that metals trap within 4.2 Å of the H, and a level takes the lower of those in each method unless it says otherwise. That second search mostly began by drawing two metals together as the O between them made way. It had no learned potential, hops or settling, so how fast its form arises is unknown, and charge 0 wasn't started from it. A hop moves an O or H by over 1.5 Å to another site, or changes what an H is bonded to. It keeps any trapped electrons at every minimum and saddle on its way, and in r²SCAN has a barrier back of at least 0.15 eV. Its barrier is r²SCAN's highest saddle over the start, with no zero-point energy or correction for images. Where it has several, those within 0.1 eV of that one were tested too, and some lower ones, as where its prefactor is large. Its rate adds the waiting time over any of them that lengthens the wait by a quarter or more in some method. An untested one may still be the slowest. A rate is along that one way, and counts no time in any minimum but the start. A hop's end may fall further. A single hop may be undone, so these aren't the activation energies of diffusion. Climbing-image nudged elastic bands (NEBs) ran towards the likeliest neighbouring minima. A saddle was sought at each hump, and any that converged was relaxed down both sides, until saddles, or NEBs with no hump, joined the two ends, or a few rounds had run. The lowest hops found are given, with each sort of end in turn. Rates are from harmonic transition-state theory with quantum modes and no thermal expansion, times Skodje and Truhlar's tunnelling factor for a parabolic barrier. A prefactor is one saddle's rate divided by exp(−barrier/kT), so it includes the zero-point energy, which the barrier leaves out. Every method's rate has r²SCAN's prefactor, in which any other mode within 15 cm⁻¹ of zero counts as 15. The modes are the whole cell's, at the lower cutoff. Structures and charges are r²SCAN's. In, Ga and Zn count as bonded to O within 2.65, 2.35 and 2.5 Å, and to H within 2.45, 2.2 and 2.25. A bond to O is broken or made if it passes that by 0.15 Å on both sides. Coordinates are in Å from the O, the vacant site, the H or the middle of two H.", "film's_making": "The film is modelled by 8 cubic, periodic and stoichiometric cells of 180 atoms, with no surface and no hydrogen of their own. A learned potential cooled each from a melt, at 10 K/ps from 1,900 to 700 K, at no pressure. r²SCAN relaxed the cells to zero pressure, though a cube keeps a shear stress of about 1 GPa, and aged them: it put a vacancy (neutral, and +2) or a proton at each O, or a hydride beside each metal atom, relaxed, undid that and relaxed again, and kept any form that was over 0.04 eV lower with no O–O or metal–metal bond. A wider search can still find lower ones. A sputtered or ALD film isn't made so, and its structure may differ.", "known_errors": "At 34 sites r²SCAN's search was repeated with twice the effort and another seed. Of their 50 lowest barriers, 37 stayed within 0.05 eV. The rest moved by a median of 24%, and three several-fold, mostly as the defect began in another form. At the full cutoff and with opposite finite differences, 12 hops' r²SCAN prefactors moved by 0.08 of a decade (root mean square; 20%), but the harmonic approximation itself wasn't tested. Converged again in cells eight times as large, in r²SCAN at the lower cutoff, 61 barriers moved by 0.10 eV (root mean square; 12% of their mean), and most where the defect rearranges the film widely. Nine more had saddles whose filled level lay over r²SCAN's conduction edge or within 0.3 eV of it, and at least four of those ionised. Even with their electrons kept at the defect, the nine fell by 25% on average (17% in HSE06 at those structures), and two by over 75%. At the same structures, 31 r²SCAN barriers differed in VASP by 0.05 eV (root mean square; 6%). Against the RPA at the same structures, 36 barriers of defects with H were on average 12% lower in r²SCAN, and 7 to 8% in HSE06 and DD-PBE0, while HISS's scattered by 12%. For 24 of bare vacancies, the root mean square difference was 5% in HSE06 and DD-PBE0, 10% in r²SCAN and 14% in HISS. ", "lab_check": "We found no measurement of single hops in a film, or of H⁻'s, so only H⁺'s long-range diffusion was tested. For H⁺ in crystalline In₂O₃, HSE06's diffusivity at 450 °C was 6 times the measured one, within our bar of 30 times, but its activation energy was 44% (0.21 eV) too high, which misses our bar of 25%. In amorphous InGaZnO₄, HSE06's diffusivity (a geometric mean of eight cells) was off from four measured ones by a factor of 12 (from the logarithms' root mean square), within the bar of 30, being about 12 times too low at 100 °C and 19 times too high at 400. Its activation energy was 54% (0.44 eV) over the slope through those four, which misses the bar of 25%, and the other methods' were 46 to 68% over. The search was widened after the first comparison, in which HSE06 had a factor of 14 and 61%. The four are from one study, by way of a later paper's figure, of films rich in H whose ratio we took to be 1:1:1, and don't lie on one line: deuterium's slope up to 200 °C is 0.89 eV, and H's from 300 °C is 1.29. In crystalline ZnO, where we set no bar as measured slopes disagree, HSE06's diffusivity at 300 °C was about 85 times two measured ones, which traps may lower. Models of films' anneals and transistors' drift that were built on like calculations have missed their tests against measurements.", "cell": {"atoms": "In54 Ga18 O108", "side_Å": 13.21, "film's_density_g/cm³": 6.51}, "site": "cell 5, site 174, an O that was chosen at random, apart from its cell's others", "charges": [{"charge": "+1", "start": {"hydrogen_is": "a hydroxyl", "hydrogen": [{"nearest_O_Å": 0.978, "next_O_Å": 2.44, "between_those_O_Å": 2.97, "nearest_O's_metals": "Ga at 1.94 Å (4 O), In at 2.29 Å (5 O), In at 2.35 Å (6 O)", "Bader_charge_e": 0.61}]}, "search": "15 relaxations at neighbouring places, 35 NEBs and 48 saddles", "hops": [{"hop": "the proton moves to another O", "saddles_on_the_way": 1, "H_moves_Å": [1.79], "film's_change": {"furthest_move": "In by 0.37 Å"}, "saddle": {"its_unstable_mode_moves_most": "H", "hydrogen": [{"nearest_O_Å": 1.22, "next_O_Å": 1.33, "between_those_O_Å": 2.48, "nearest_O's_metals": "Ga at 1.92 Å (4 O), In at 2.23 Å (6 O), In at 2.25 Å (5 O)", "Bader_charge_e": 0.62}], "atoms_within_3.5_Å_of_the_moving_H_xyz": "H 0.00 0.00 0.00; O -1.10 -0.51 -0.07; O 1.25 0.19 -0.40; In -0.01 -1.35 -1.82; O -0.83 0.45 -2.61; In -2.41 0.79 -1.36; Ga -2.17 -1.52 1.18; O 1.40 -2.46 -0.71; In 2.61 -1.20 0.55; O -0.47 3.02 -0.14; O -0.51 1.58 2.67; In 2.43 1.52 -1.52", "imaginary_wavenumber_cm⁻¹": 1330}, "end": {"hydrogen_is": "a hydroxyl", "hydrogen": [{"nearest_O_Å": 0.973, "next_O_Å": 2.43, "between_those_O_Å": 3.22, "nearest_O's_metals": "In at 2.09 Å (5 O), In at 2.20 Å (6 O)", "Bader_charge_e": 0.61}]}, "end_over_the_start_eV": {"r²SCAN": -0.54, "HSE06": -0.56, "DD-PBE0": -0.56, "HISS": -0.59, "HSE06, relaxed": -0.56}, "barrier_eV": {"r²SCAN": 0.54, "HSE06": 0.63, "DD-PBE0": 0.64, "HISS": 0.8, "HSE06, relaxed": 0.62}, "barrier's_range_across_methods": {"eV": 0.26, "percent_of_their_mean": 41}, "zero-point_change_eV": -0.17, "rates": {"100 °C": {"prefactor_THz": 8500.0, "log10_of_the_rate_per_second": {"r²SCAN": 8.7, "HSE06": 7.4, "DD-PBE0": 7.3, "HISS": 5.1, "HSE06, relaxed": 7.5}, "range_in_decades": 3.6, "H's_rate_over_D's": 8.9}, "250 °C": {"prefactor_THz": 1100.0, "log10_of_the_rate_per_second": {"r²SCAN": 9.9, "HSE06": 9.0, "DD-PBE0": 8.9, "HISS": 7.3, "HSE06, relaxed": 9.1}, "range_in_decades": 2.5, "H's_rate_over_D's": 3.9}, "400 °C": {"prefactor_THz": 460.0, "log10_of_the_rate_per_second": {"r²SCAN": 10.6, "HSE06": 10.0, "DD-PBE0": 9.9, "HISS": 8.7, "HSE06, relaxed": 10.0}, "range_in_decades": 2.0, "H's_rate_over_D's": 2.8}}}, {"hop": "the proton moves to another O", "saddles_on_the_way": 2, "at_the_highest": "H turns on its O", "H_moves_Å": [3.97], "film's_change": {"furthest_move": "O by 0.34 Å"}, "saddle": {"its_unstable_mode_moves_most": "H", "hydrogen": [{"nearest_O_Å": 0.967, "next_O_Å": 1.92, "between_those_O_Å": 2.81, "nearest_O's_metals": "In at 2.11 Å (5 O), In at 2.12 Å (6 O)", "Bader_charge_e": 0.6}], "atoms_within_3.5_Å_of_the_moving_H_xyz": "H 0.00 0.00 0.00; O 0.06 0.82 -0.51; O 0.37 -1.05 1.56; Ga -1.30 -0.38 1.82; In 1.51 0.48 -2.02; O -2.34 -1.18 0.46; O 0.36 -2.63 -1.06; In -1.14 2.21 -1.55; O 2.71 -0.92 -0.96; In 1.88 -2.34 0.38; O -1.94 1.30 2.10; O 0.06 -0.50 -3.42; Ga 1.52 -0.57 3.08", "imaginary_wavenumber_cm⁻¹": 382}, "end": {"hydrogen_is": "a hydroxyl", "hydrogen": [{"nearest_O_Å": 0.994, "next_O_Å": 1.75, "between_those_O_Å": 2.74, "nearest_O's_metals": "In at 2.20 Å (6 O), In at 2.33 Å (7 O), In at 2.34 Å (7 O)", "Bader_charge_e": 0.61}]}, "end_over_the_start_eV": {"r²SCAN": -0.9, "HSE06": -0.94, "DD-PBE0": -0.94, "HISS": -1.01, "HSE06, relaxed": -0.93}, "barrier_eV": {"r²SCAN": 0.69, "HSE06": 0.67, "DD-PBE0": 0.67, "HISS": 0.62, "HSE06, relaxed": 0.68}, "barrier's_range_across_methods": {"eV": 0.07, "percent_of_their_mean": 11}, "zero-point_change_eV": -0.03, "rates": {"100 °C": {"prefactor_THz": 29.0, "log10_of_the_rate_per_second": {"r²SCAN": 4.1, "HSE06": 4.4, "DD-PBE0": 4.4, "HISS": 5.1, "HSE06, relaxed": 4.3}, "range_in_decades": 1.0, "H's_rate_over_D's": 1.5}, "250 °C": {"prefactor_THz": 26.0, "log10_of_the_rate_per_second": {"r²SCAN": 6.7, "HSE06": 7.0, "DD-PBE0": 7.0, "HISS": 7.4, "HSE06, relaxed": 6.9}, "range_in_decades": 0.7, "H's_rate_over_D's": 1.4}, "400 °C": {"prefactor_THz": 25.0, "log10_of_the_rate_per_second": {"r²SCAN": 8.2, "HSE06": 8.4, "DD-PBE0": 8.4, "HISS": 8.8, "HSE06, relaxed": 8.3}, "range_in_decades": 0.5, "H's_rate_over_D's": 1.4}}}, {"hop": "the proton moves to another O", "saddles_on_the_way": 1, "H_moves_Å": [1.99], "film's_change": {"furthest_move": "O by 0.58 Å", "move_over_0.5_Å": "2 O", "bonds_broken": "1 In–O and 1 Ga–O"}, "saddle": {"its_unstable_mode_moves_most": "H", "hydrogen": [{"nearest_O_Å": 1.075, "next_O_Å": 1.41, "between_those_O_Å": 2.38, "nearest_O's_metals": "Ga at 1.84 Å (4 O), Ga at 1.99 Å (5 O), In at 2.52 Å (7 O)", "Bader_charge_e": 0.63}], "atoms_within_3.5_Å_of_the_moving_H_xyz": "H 0.00 0.00 0.00; O -0.03 -0.70 0.82; O -0.72 0.62 -1.05; Ga -1.84 -0.36 0.83; In 0.78 0.32 -2.55; Ga 1.03 -0.58 2.49; O 2.12 -1.01 -1.58; In 1.38 -2.49 -0.27; O 2.38 -0.97 1.25; O -2.55 1.23 1.43; O 2.29 1.61 -1.50; O -0.20 -2.74 -1.67; O -2.95 -1.31 -0.31; In -1.72 2.09 -2.13; In 3.42 0.27 -0.39; O -0.25 0.44 3.45", "imaginary_wavenumber_cm⁻¹": 220}, "end": {"hydrogen_is": "a hydroxyl", "hydrogen": [{"nearest_O_Å": 0.972, "next_O_Å": 2.16, "between_those_O_Å": 2.46, "nearest_O's_metals": "Ga at 1.86 Å (4 O), Ga at 2.04 Å (5 O), In at 2.64 Å (7 O)", "Bader_charge_e": 0.58}]}, "end_over_the_start_eV": {"r²SCAN": 0.65, "HSE06": 0.58, "DD-PBE0": 0.58, "HISS": 0.48, "HSE06, relaxed": 0.59}, "barrier_eV": {"r²SCAN": 1.06, "HSE06": 1.06, "DD-PBE0": 1.07, "HISS": 1.12, "HSE06, relaxed": 1.07}, "barrier's_range_across_methods": {"eV": 0.06, "percent_of_their_mean": 6}, "zero-point_change_eV": -0.09, "rates": {"100 °C": {"prefactor_THz": 100.0, "log10_of_the_rate_per_second": {"r²SCAN": -0.3, "HSE06": -0.3, "DD-PBE0": -0.4, "HISS": -1.1, "HSE06, relaxed": -0.4}, "range_in_decades": 0.8, "H's_rate_over_D's": 2.2}, "250 °C": {"prefactor_THz": 50.0, "log10_of_the_rate_per_second": {"r²SCAN": 3.5, "HSE06": 3.5, "DD-PBE0": 3.4, "HISS": 3.0, "HSE06, relaxed": 3.4}, "range_in_decades": 0.6, "H's_rate_over_D's": 1.8}, "400 °C": {"prefactor_THz": 34.0, "log10_of_the_rate_per_second": {"r²SCAN": 5.6, "HSE06": 5.6, "DD-PBE0": 5.5, "HISS": 5.2, "HSE06, relaxed": 5.6}, "range_in_decades": 0.4, "H's_rate_over_D's": 1.6}}}]}, {"charge": "−1", "start": {"hydrogen_is": "H on metal", "hydrogen": [{"nearest_O_Å": 2.34, "its_metals": "Ga at 1.60 Å (4 O)", "Bader_charge_e": -0.44}]}, "search": "22 relaxations at neighbouring places, 14 NEBs and 17 saddles", "ionising": "It can give electrons to the conduction band, as it becomes a hydroxyl. In r²SCAN the lowest such way found has its top 0.71 eV over the start. That is only an upper bound, and has no rate, since the band lies well over its true edge at this k-point.", "hops": [{"hop": "H moves among the metals", "saddles_on_the_way": 1, "H_moves_Å": [1.94], "film's_change": {"furthest_move": "Ga by 0.51 Å", "move_over_0.5_Å": "1 Ga"}, "saddle": {"its_unstable_mode_moves_most": "H", "hydrogen": [{"nearest_O_Å": 2.33, "its_metals": "Ga at 1.89 Å (5 O), Ga at 2.11 Å (4 O)", "Bader_charge_e": -0.49}], "atoms_within_3.5_Å_of_the_moving_H_xyz": "H 0.00 0.00 0.00; Ga -0.80 -1.64 0.47; Ga 1.87 -0.20 0.95; O 0.54 -1.13 1.97; O 0.55 -2.30 -0.69; O -1.64 1.92 -0.11; Ga -0.24 2.53 0.94; O 2.61 -0.07 -0.71; O -2.14 -0.83 1.55; In 1.60 -0.96 -2.26; O 0.20 1.64 2.51; O -2.07 -2.43 -0.86; In -3.09 0.95 1.03; O 1.04 3.26 -0.15; In -0.79 -0.06 3.34; O 0.52 0.41 -3.41; O 2.76 1.23 1.73", "imaginary_wavenumber_cm⁻¹": 354}, "end": {"hydrogen_is": "H on metal", "hydrogen": [{"nearest_O_Å": 2.419, "its_metals": "Ga at 1.67 Å (4 O), Ga at 1.78 Å (4 O)", "Bader_charge_e": -0.47}]}, "end_over_the_start_eV": {"r²SCAN": -0.43, "HSE06": -0.37, "DD-PBE0": -0.36, "HISS": -0.29, "HSE06, relaxed": -0.36}, "barrier_eV": {"r²SCAN": 0.35, "HSE06": 0.39, "DD-PBE0": 0.4, "HISS": 0.55, "HSE06, relaxed": 0.39}, "barrier's_range_across_methods": {"eV": 0.2, "percent_of_their_mean": 47}, "zero-point_change_eV": -0.08, "rates": {"100 °C": {"prefactor_THz": 52.0, "log10_of_the_rate_per_second": {"r²SCAN": 9.0, "HSE06": 8.4, "DD-PBE0": 8.3, "HISS": 6.3, "HSE06, relaxed": 8.5}, "range_in_decades": 2.6, "H's_rate_over_D's": 1.7}, "250 °C": {"prefactor_THz": 31.0, "log10_of_the_rate_per_second": {"r²SCAN": 10.1, "HSE06": 9.7, "DD-PBE0": 9.6, "HISS": 8.2, "HSE06, relaxed": 9.7}, "range_in_decades": 1.9, "H's_rate_over_D's": 1.5}, "400 °C": {"prefactor_THz": 24.0, "log10_of_the_rate_per_second": {"r²SCAN": 10.8, "HSE06": 10.4, "DD-PBE0": 10.4, "HISS": 9.3, "HSE06, relaxed": 10.5}, "range_in_decades": 1.5, "H's_rate_over_D's": 1.4}}}, {"hop": "H moves among the metals", "saddles_on_the_way": 2, "H_moves_Å": [3.78], "film's_change": {"furthest_move": "In by 0.73 Å", "move_over_0.5_Å": "1 In and 1 O", "bonds_broken": "1 In–O"}, "saddle": {"its_unstable_mode_moves_most": "H", "hydrogen": [{"nearest_O_Å": 2.48, "its_metals": "In at 1.92 Å (4 O), In at 2.41 Å (4 O)", "Bader_charge_e": -0.42}], "atoms_within_3.5_Å_of_the_moving_H_xyz": "H 0.00 0.00 0.00; In 0.60 -1.73 -0.59; In -0.08 2.38 -0.36; O -0.06 -0.81 -2.34; O -2.02 0.67 1.42; O 2.07 -1.37 0.83; O 0.67 2.04 1.55; Ga -0.71 1.33 2.53; O -1.87 2.16 -1.36; In 1.09 0.62 -3.07; Ga 1.64 -1.46 2.57; O 0.93 2.47 -2.14", "imaginary_wavenumber_cm⁻¹": 249}, "end": {"hydrogen_is": "H on metal", "hydrogen": [{"nearest_O_Å": 2.479, "its_metals": "In at 1.84 Å (4 O), In at 2.11 Å (5 O)", "Bader_charge_e": -0.42}]}, "end_over_the_start_eV": {"r²SCAN": 0.01, "HSE06": 0.04, "DD-PBE0": 0.04, "HISS": 0.09, "HSE06, relaxed": 0.05}, "barrier_eV": {"r²SCAN": 0.87, "HSE06": 0.86, "DD-PBE0": 0.87, "HISS": 0.92, "HSE06, relaxed": 0.86}, "barrier's_range_across_methods": {"eV": 0.06, "percent_of_their_mean": 7}, "zero-point_change_eV": -0.05, "rates": {"100 °C": {"prefactor_THz": 17.0, "log10_of_the_rate_per_second": {"r²SCAN": 1.4, "HSE06": 1.6, "DD-PBE0": 1.5, "HISS": 0.8, "HSE06, relaxed": 1.6}, "range_in_decades": 0.8, "H's_rate_over_D's": 1.9}, "250 °C": {"prefactor_THz": 12.0, "log10_of_the_rate_per_second": {"r²SCAN": 4.7, "HSE06": 4.8, "DD-PBE0": 4.7, "HISS": 4.2, "HSE06, relaxed": 4.8}, "range_in_decades": 0.6, "H's_rate_over_D's": 1.6}, "400 °C": {"prefactor_THz": 10.0, "log10_of_the_rate_per_second": {"r²SCAN": 6.5, "HSE06": 6.6, "DD-PBE0": 6.5, "HISS": 6.1, "HSE06, relaxed": 6.6}, "range_in_decades": 0.4, "H's_rate_over_D's": 1.5}}}]}], "note_on_the_runs": "A run of rough relaxations has up to four, with the time of all and the steps of the longest.", "run_times": ["rough r²SCAN relaxations of a search, in our DFT code, 10 runs (181 atoms): 170 to 593 s each on 8 vCPUs (AMD EPYC).", "rough r²SCAN bands, with their saddles and descents, in our DFT code, 49 runs (181 atoms): 175 to 3,117 s each on 8 vCPUs (AMD EPYC).", "r²SCAN saddle search and single point, in our DFT code, 6 runs (181 atoms): 245 to 699 s each on 8 vCPUs (AMD EPYC).", "single points in HSE06, DD-PBE0, HISS, with the search for lower states, in our DFT code, 10 runs (181 atoms): 38 to 44 s each on one H200.", "HSE06 saddle search and single point, in our DFT code, 5 runs (181 atoms): 29 to 35 s each on one H200.", "r²SCAN relaxation and single point, in our DFT code, 5 runs (181 atoms): 170 to 276 s each on 8 vCPUs (AMD EPYC).", "HSE06 relaxation and single point, in our DFT code, 5 runs (181 atoms): 20 to 35 s each on one H200.", "the whole cell's rough r²SCAN force constants, by finite differences, in our DFT code, 7 runs (181 atoms): 184 to 222 s each on one H200."]}